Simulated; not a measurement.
{"fragment": "CH3CHCH", "formula": "C3H5", "face": "TaSi₂(10-12)", "about": "Part of a network of reactions for the thermal atomic layer deposition of TaSi2 on itself. The slab was cut from the crystal at rev-vdW-DF2's lattice (a = 4.800, c = 6.586 Å), and is 7.6 Å thick, with its lowest 52% of atoms held and Si outermost. In rev-vdW-DF2 it had the lowest surface energy of 24 endings of 6 low-index faces that aren't polar, each in its smallest cell, at chemical potentials midway between those of the film's equilibria with its two neighbouring solids. In rev-vdW-DF2's tests of this slab with Cl, CO and an adatom, a finer k-mesh than the energies' moved an energy of adsorption by up to 0.009 eV (0.6%), a wider cell (where the site was the same) by 0.01 eV (0.7%), and more held layers by 0.06 eV (3.8%), where the percentages are of those energies' mean size.", "method": "Plane-wave PAW DFT. rev-vdW-DF2 made the structures and vibrations, from starts that learned potentials proposed, and r²SCAN+rVV10, optB88-vdW and RPBE are single points on those structures. optB88-vdW is close kin to rev-vdW-DF2, so their agreement shows little, and RPBE has no dispersion, so it binds large fragments too weakly. A star marks what is adsorbed. Each fragment is alone in its cell on a clean face, where a film that grows is crowded and rough. Energies are electronic, with no zero-point energy unless they say so. The slab is Ta27Si60, with its lowest 45 atoms held, in a cell of 1.53 nm² by 25 Å, with a dipole correction. Its k-mesh is 2×2 shifted for structures and 3×3 shifted for energies, which are extrapolated from a Gaussian smearing of 0.2 eV. Each energy had a search for lower electronic states. rev-vdW-DF2's also tested for a magnet, and the other methods have spin only where it found one. Free molecules and solids were relaxed in rev-vdW-DF2 too, in cells and meshes of their own, and each method has one cutoff for them and the slab. Atoms count as bonded within 1.22 times the sum of their covalent radii plus 0.1 Å, and hollows of different stacking aren't told apart. Wavenumbers are with the slab held still, so by the reduced mass the stretch of a bond to one of its atoms is too low, by up to about half where that atom is much the lighter.", "search": "The learned potential PET-MAD relaxed 112 starts, which were made by docking it at random sites. It then tried 64 changes to the lowest. Another learned potential relaxed 144 more starts. DFT relaxed 5 of the proposed structures.", "known_errors": ["Against 9 binding energies of H, O and small molecules on Ru, Rh and Ir, derived from measurements, the mean absolute error was 0.33 eV (29% of the mean size) in rev-vdW-DF2, 0.49 (43%) in r²SCAN+rVV10, 0.33 (29%) in optB88-vdW and 0.29 (25%) in RPBE. In rev-vdW-DF2, all of them were too strong. RPBE's error is mostly that of NH₃ and two alkanes, which it binds too weakly or not at all. In rev-vdW-DF2, 7 differences between them of over 0.2 eV (0.61 on average) were 25% off, and 100% had the right sign. So rev-vdW-DF2 missed our pass mark (0.2 eV and 25%, with differences under 50% off and 85% right in sign). Trends between faces are barely tested. No measured case had a halogen, a precursor or a large ligand, or was on Mo or a compound.", "A random 75 early fragments were searched again, about three times as hard and from another seed. In rev-vdW-DF2 that found a state over 0.1 eV lower (3% of a mean formation energy) in 6 of them, by at most 0.8 eV. The larger ones among them had had about 50 to 65 starts on PET-MAD, where later ones have 112."], "first_starts_that_became_something_else_on_PET-MAD": {"CH3CCH* + H*": 1}, "formation_energy_eV": {"reaction": "3 CH4(g) → CH3CHCH* + 3.5 H2(g)", "rev-vdW-DF2": 2.02, "r²SCAN+rVV10": 2.26, "optB88-vdW": 2.0, "RPBE": 2.99, "range": "0.99 eV, 43% of their mean size (0.26 eV without RPBE)", "signs": "agree"}, "in_rev-vdW-DF2": {"bonded": "C to 1 Si and 1 Ta; C to 1 Ta", "bonds_to_the_slab_Å": {"C1–Si(s)": [1.85], "C1–Ta(s)": [2.46], "C3–Ta(s)": [2.68]}, "own_bonds_Å": {"C1–H2": 1.1, "C1–C3": 1.38, "C3–H4": 1.1, "C3–C5": 1.5, "C5–H6": 1.1, "C5–H7": 1.1, "C5–H8": 1.1}, "bader_charge_e": -0.86, "bader_charges_e": {"C1": -0.9, "H2": 0.04, "C3": -0.11, "H4": 0.03, "C5": 0.03, "H6": 0.01, "H7": 0.01, "H8": 0.02}, "work_function_eV": {"clean": 4.94, "with_it": 4.52}, "d_band_centre_of_the_bonded_atoms_when_clean_eV": 0.62, "largest_move_of_a_slab_atom_Å": 0.18, "wavenumbers_cm-1": "50 111 183 233 265 294 373 638 741 897 918 1000 1047 1197 1245 1353 1413 1427 1475 2921 2982 2994 3008 3022", "poses_and_their_eV_above_it_on_the_structures_mesh": [["C to 1 Si and 1 Ta; C to 1 Ta", 0.0], ["C to 1 Si and 1 Ta; C to 1 Ta", 0.03], ["C to 1 Si and 2 Ta; H to 1 Ta; C to 1 Ta", 0.27], ["C to 2 Si and 1 Ta; C to 1 Si", 0.34]], "structure_Å": "C1 0.00 0.00 1.29; H2 0.56 -0.83 1.75; C3 0.31 1.27 1.74; H4 -0.36 2.10 1.48; C5 1.25 1.53 2.89; H6 1.73 2.51 2.82; H7 2.03 0.76 2.94; H8 0.67 1.50 3.83; Ta(s) 1.23 0.71 -0.71; Si(s) -1.21 -0.57 0.02"}, "run_times": ["a search for a fragment's poses with the learned potential PET-MAD (95 atoms): 444 s on 16 vCPUs (AMD EPYC).", "relaxations with a learned potential, and not DFT (95 atoms): 15 s on one shared H100.", "rev-vdW-DF2 relaxation of a slab, 6 runs (87 to 95 atoms): 36 to 600 s each on 16 vCPUs (AMD EPYC, Intel Xeon).", "rev-vdW-DF2 single point on a slab, with a search for lower electronic states, 3 runs (87 to 95 atoms): 24 to 1,417 s each on 16 vCPUs (AMD EPYC, Intel Xeon).", "r²SCAN+rVV10 single point on a slab, with a search for lower electronic states, 2 runs (87 to 95 atoms): 135 to 191 s each on 16 vCPUs (AMD EPYC).", "optB88-vdW single point on a slab, with a search for lower electronic states, 2 runs (87 to 95 atoms): 43 to 82 s each on 16 vCPUs (AMD EPYC).", "RPBE single point on a slab, with a search for lower electronic states, 2 runs (87 to 95 atoms): 48 to 74 s each on 16 vCPUs (AMD EPYC, Intel Xeon).", "rev-vdW-DF2 force constants of an adsorbate by finite differences in the DFT code, 2 runs (95 atoms): 439 to 576 s each on 16 vCPUs (AMD EPYC)."]}